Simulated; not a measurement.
{"formula": "Na3Ag3Sb2", "space_group": "R-3m", "property": "effective masses", "method": {"name": "r²SCAN+rVV10 without spin–orbit coupling or phonons, as the bare bands' conductivity masses, averaged over each edge's carriers at 300 K", "program": "The DFT code and BoltzTraP2 26.3.1", "known_error": "In our tests against HSE06 with spin–orbit coupling, r²SCAN's mean masses were 8% off for the electrons of 12 semiconductors and 13% off for the holes of nine, which were mostly too light."}, "notes": ["A carrier's mass is the harmonic mean over directions.", "The distance to the next band is the least at one k-point, among the states within 0.1 eV of the edge.", "Spin–orbit coupling on its heavy atoms can change the masses markedly.", "Spin–orbit coupling splits a degenerate valence top, and can make the holes' density-of-states mass lighter.", "Coordinates of k are in the reciprocal axes of the conventional cell.", "The remaining notes are on the crystal's structure and ground state.", "With spin–orbit coupling a gap in r²SCAN+rVV10 is usually too narrow, so it needn't be nearer the real one than the gap without."], "caution": "The crystal's structure or ground state is in some doubt; see the notes after the results.", "structure": {"cell": {"a": 5.659, "c": 21.894}, "sites": [["Na", "3a", 0, 0, 0], ["Na", "6c", 0, 0, 0.4133], ["Ag", "9d", 0.5, 0, 0.5], ["Sb", "6c", 0, 0, 0.2667]], "relaxed_in": "r²SCAN+rVV10", "starting_structure": "a calculated one, made by putting other elements into a structure from the Materials Project or the Crystallography Open Database and relaxing it with the learned potential PET-OMat"}, "values": {"electron_mass_mₑ": 0.24, "electron_masses_by_direction_mₑ": {"in the ab plane": 0.19, "along c": 0.48}, "electron_density_of_states_mass_mₑ": 0.51, "effective_density_of_conduction_states_at_300_K_per_cm3": 9e+18, "conduction_bottom_at": "Γ", "distance_to_the_next_conduction_band_eV": 0.79, "hole_mass_mₑ": 0.63, "hole_masses_by_direction_mₑ": {"in the ab plane": 0.54, "along c": 0.95}, "hole_density_of_states_mass_mₑ": 1.2, "effective_density_of_valence_states_at_300_K_per_cm3": 3.4e+19, "valence_top_at": "zone-boundary point k = (0, 0, 1.5)", "distance_to_the_next_valence_band_eV": 0.0}, "ground_state": {"method": "r²SCAN+rVV10", "program": "dft", "energy_above_hull_meV_per_atom": 19, "magnetic_order": "none"}, "notes_on_the_results": {"notes": ["Two bands meet at the valence top, to within 5 meV.", "The remaining notes are on the crystal's structure and ground state.", "In r²SCAN+rVV10, a gap as narrow as this crystal's is often half the real one, or less."]}, "run_times": {"this_property": ["r²SCAN+rVV10 single point with band energies (8 atoms, 196 k-points, bands at 40 k-points): 35 s on 4 vCPUs (Intel Xeon).", "r²SCAN+rVV10 single point with band energies, 5 runs (8 atoms, 196 k-points): from 7 s (bands at 249 k-points) to 27 s (bands at 320 k-points) on 16 vCPUs, summing to 78 s.", "BoltzTraP2, band interpolation and Boltzmann transport (8 atoms, 3 bands, 725 irreducible k-points): 19 s on 4 vCPUs (Intel Xeon).", "Together these used 24 vCPU-minutes."]}}